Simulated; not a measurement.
{"formula": "PuRu3B2", "space_group": "P6/mmm", "property": "electric field gradients and quadrupole couplings", "method": {"name": "r²SCAN", "program": "dft", "known_error": "In our tests on 74 crystals, none a known magnet or with a U, 83 quadrupole couplings lay typically 10% from the measured ones, but small ones can be far off, and in four salts with nearly degenerate d orbitals Fe's Mössbauer splittings were mostly 1.6 to 3 times too large."}, "notes": ["The gradients are for atoms at rest. Vzz is the tensor's principal value of largest size. A coupling is the size of eQVzz/h, for the isotope's tabulated quadrupole moment Q (Stone, IAEA, INDC(NDS)-0833, 2021).", "Spin–orbit coupling is left out, which can move the gradients at and beside Pu. In our tests it moved some heavy elements' by next to nothing, and Bi's in Bi₂Se₃ by over half.", "The gradients are those of the magnetic state, whose order, uneven filling of the orbitals or slight distortion can give a site a gradient or an asymmetry that the structure's symmetry forbids. Where it makes a site's atoms differ, the largest is given. An NQR line leaves out the hyperfine field of that order, which would split it.", "The remaining notes are on the crystal's structure and ground state.", "A partly filled 5f shell has several states in r²SCAN, and a calculation can end in one that is up to 0.1 eV per atom above the lowest, with another gap and another ranking of the magnetic orders. In our tests, r²SCAN's volumes for metals with moments on plutonium ran from 6% too small to 10% too large.", "The ground state's moments on plutonium are the spins alone, without the orbital moments that spin–orbit coupling brings. The real moments on plutonium, and their order, may be quite different, and in many such metals they vanish.", "DFT can miss strong correlation in the 5f bands of plutonium, so the real states at the Fermi level may be quite different.", "r²SCAN can give a metal moments that are too large, or that the real one lacks, and can choose the wrong order."], "caution": "Some of these results are doubtful; see the notes after them.", "values": {"sites": {"Pu": {"Vzz_1e21_V_per_m2": null}, "Ru": {"Vzz_1e21_V_per_m2": 9.52, "asymmetry": 0.36, "isotope": "101Ru", "quadrupole_coupling_size_MHz": 106, "highest_NQR_line_MHz": 31.0}, "B": {"Vzz_1e21_V_per_m2": -0.07, "asymmetry": 0.0, "Vzz_axis": "along c", "isotope": "11B", "quadrupole_coupling_size_MHz": 0.068, "highest_NQR_line_MHz": 0.034}}}, "structure": {"cell": {"a": 5.538, "c": 2.95}, "sites": [["Pu", "1a", 0, 0, 0], ["Ru", "3g", 0.5, 0, 0.5], ["B", "2c", "1/3", "2/3", 0]], "relaxed_in": "r²SCAN", "starting_structure": "a calculated one from the Materials Project"}, "ground_state": {"method": "r²SCAN", "program": "dft", "energy_above_hull_meV_per_atom": 0, "magnetic_order": "ferromagnetic"}, "notes_on_the_results": {"notes": ["In 10²¹ V/m², Vzz comes out as +75.1 (asymmetry 0.00) at Pu. That isn't given as a value, since the f shell may be partly filled, and this calculation can't be relied on for which of its orbitals are filled.", "By Löwdin's projections, B's p orbital along the axis of Vzz holds 0.82 electrons, and the two across it 0.83 each on average. These counts move charge from anions to cations, so they compare only between sites with like neighbours, and to about 0.03 electron. In our tests an imbalance of under 0.2 electron followed the gradient poorly.", "At Ru, a coarser mesh of k-points may change the gradient by up to a quarter, or by 0.04 × 10²¹ V/m² where it is small."]}, "run_times": {"this_property": ["r²SCAN single point with electric field gradients, 2 runs (6 atoms, spin-polarised): 28 s (3,168 k-points) and 70 s (6,300 k-points) on 16 vCPUs (AMD EPYC).", "r²SCAN single point (6 atoms, 1,377 k-points, spin-polarised): 68 s on 4 vCPUs (AMD EPYC).", "Together these used 31 vCPU-minutes."]}}